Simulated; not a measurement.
{"material": "YSn₃ on AlGaSb₂(001)", "family": "metallic compounds on III–V and II–VI semiconductors", "design": {"semiconductor": "AlGaSb2", "face": "(001)", "contact": "YSn3"}, "name": "YSn₃ on AlGaSb₂(001)", "semiconductor": "AlGaSb2", "semiconductor_face": "(001)", "contact": "YSn3", "contact_structure": "relaxed from COD 4343790", "contact_space_group": "Pm-3m", "spin": "none, so any magnetic order is left out", "terminating_element": null, "segregated_element": null, "method": "Periodic cells of alternating semiconductor and contact, each with two interfaces and its own orientation of the contact, which takes the strain. The learned potential PET-MAD chose each cell's endings and arrangement. Our DFT code then relaxed all but the semiconductor's middle in r²SCAN (PAW, 480 eV). A barrier joins r²SCAN's Fermi level to the bulk's HSE06 band edges through the electrostatic potential in that middle, with spin–orbit coupling in the valence edge. It and the interface energy are means of the cell's two interfaces. The interface energy is against the bulk semiconductor and the strained contact, whose strain energy is the learned potential's, at the chemical potentials given, which are in the middle of any range that is left free, and against the pure element for any added atoms. That with no reservoir has each cell at the potentials that favour it least, of those that the two crystals allow with the difference between the two mixed elements held as given. A relaxation has settled once its forces are under 0.12 eV/Å and the next step promises under 0.03 eV, or once they are under 0.35 eV/Å and two steps have gained under 0.03 eV.", "check_against_measurements": {"summary": "This method failed its comparison with measurements on such contacts. Against 47 published barriers of cleanly laid contacts on III–V crystals, nearly all pure metals and two on an antimony-covered face, it was 0.30 eV off (root mean square), and 0.19 eV too low on average. The difference between two contacts on one crystal was 0.22 eV off, which is worse than the 0.17 eV of predicting none, though the difference between two semiconductors under one metal did beat that. These compounds, the ordered alloys and interface energies are unchecked. So these values are this method's, and aren't known to be a real contact's.", "properties": {}}, "notes": ["with one cell, the barrier is that of the arrangement found, and another search could give a different one", "every interface is clean and at 0 K; the search lets the outer 3 to 4 Å of each crystal mix, which for a reactive metal can take up most or all of the contact, as that may be only 11 Å thick", "the search is short and can miss the lowest arrangement, and the barriers have no image lowering or band bending", "the k-mesh is shifted to leave out the zone's centre, so states at a band's very edge aren't sampled; a negative barrier means that the Fermi level lies in the band, and its size is rough", "VASP supplied the band edges' small steps from the k-mesh to the true extrema, and the spin–orbit shift", "the two mixed elements' chemical potentials differ as the energies of formation of AlSb and GaSb do, or as nearly as the contact allows", "AlGaSb₂ is an ordered crystal, which stands for the alloy with equal parts", "a parent compound's calculated gap is 0.2 to 0.4 eV too narrow, so this crystal's is probably narrower than the real alloy's"], "caution": "Some of these results are doubtful; see the notes after them.", "electron_barrier_eV": 0.18, "hole_barrier_eV": 0.67, "hse06_band_gap_eV": 0.85, "interface_energy_J_per_m2": 0.1, "interface_energy_with_no_reservoir_J_per_m2": 0.64, "values_are": "means over the cells", "cells_without_a_result": 0, "barrier_standard_error_eV": 0.14, "barrier_standard_error_is": "from the 0.14 eV by which such a contact's cells usually scatter", "chemical_potentials_against_the_elements_eV": {"Al": -0.3, "Ga": -0.23, "Sb": -0.23, "Y": -1.0, "Sn": -0.33}, "cells": [{"contact_face": "(100)", "contact_strains_percent": [3.8, 3.8], "area_angstrom2": 95.0, "formula": "Al20Ga20Sb45Sn38Y18", "electron_barrier_eV": 0.18, "hole_barrier_eV": 0.67, "interface_energy_J_per_m2": 0.1, "k_mesh": [4, 4, 1], "largest_force_eV_per_angstrom": 0.065, "relaxation_settled": true, "thickest_mixed_layer_angstrom": 0.1, "contact_atoms": 56, "contact_atoms_over_3.6_angstrom_from_the_semiconductors": 41, "structure_from_the_learned_potential": {"lattice_angstrom": [[4.358, 8.716, 0.0], [-8.716, 4.358, 0.0], [3.236, 2.429, 42.414]], "species": ["Sn", "Sn", "Sn", "Sn", "Sn", "Sn", "Sn", "Sn", "Y", "Sn", "Sn", "Y", "Y", "Y", "Sb", "Sb", "Sb", "Sb", "Sb", "Al", "Al", "Al", "Al", "Al", "Sb", "Sb", "Sb", "Sb", "Sb", "Ga", "Ga", "Ga", "Ga", "Ga", "Sb", "Sb", "Sb", "Sb", "Sb", "Al", "Al", "Al", "Al", "Al", "Sb", "Sb", "Sb", "Sb", "Sb", "Ga", "Ga", "Ga", "Ga", "Ga", "Sb", "Sb", "Sb", "Sb", "Sb", "Al", "Al", "Al", "Al", "Al", "Sb", "Sb", "Sb", "Sb", "Sb", "Ga", "Ga", "Ga", "Ga", "Ga", "Sb", "Sb", "Sb", "Sb", "Sb", "Al", "Al", "Al", "Al", "Al", "Sb", "Sb", "Sb", "Sb", "Sb", "Ga", "Ga", "Ga", "Ga", "Ga", "Sb", "Sb", "Sb", "Sb", "Y", "Y", "Sb", "Y", "Sn", "Y", "Sn", "Sn", "Y", "Y", "Sn", "Sn", "Sn", "Sn", "Sn", "Sn", "Sn", "Sn", "Sn", "Y", "Y", "Y", "Y", "Sn", "Sn", "Sn", "Sn", "Sn", "Sn", "Sn", "Sn", "Sn", "Sn", "Sn", "Sn", "Y", "Y", "Y", "Y", "Sn", "Sn", "Sn", "Sn"], "cartesian_positions_angstrom": [[-4.063, 7.794, -16.224], [-0.03, 4.999, -16.268], [-2.161, 11.631, -16.229], [-2.223, 1.526, -16.157], [-0.564, 8.486, -16.104], [-3.63, 4.51, -16.093], [-6.777, 6.495, -16.094], [2.367, 6.801, -16.048], [-8.67, 4.41, -14.468], [-4.198, 9.877, -14.101], [-0.095, 3.216, -13.905], [-4.405, 2.21, -13.874], [0.128, 6.702, -13.547], [-4.501, 6.376, -13.486], [-6.491, 8.738, -12.404], [2.103, 8.808, -12.41], [-2.086, 8.669, -12.401], [-6.466, 4.286, -12.35], [-2.293, 4.421, -12.376], [2.191, 6.637, -10.796], [-6.539, 6.491, -10.773], [-2.136, 10.857, -10.751], [-2.226, 2.203, -10.76], [-2.176, 6.557, -10.688], [-0.013, 2.181, -9.267], [-4.35, 10.899, -9.266], [0.032, 6.519, -9.216], [-4.378, 6.56, -9.203], [0.001, 10.89, -9.183], [-4.362, 4.36, -7.671], [-4.362, 8.752, -7.681], [0.0, 0.002, -7.704], [0.001, 4.328, -7.684], [0.004, 8.708, -7.67], [-6.537, 4.358, -6.152], [2.179, 4.358, -6.152], [2.179, 8.716, -6.152], [-2.179, 4.358, -6.152], [-2.179, 8.716, -6.152], [-2.179, 10.896, -4.608], [-6.537, 6.537, -4.608], [2.179, 6.537, -4.608], [-2.179, 2.179, -4.608], [-2.179, 6.537, -4.608], [-4.358, 2.179, -3.064], [-4.358, 6.537, -3.064], [-4.358, 10.896, -3.064], [0.0, 2.179, -3.064], [0.0, 6.537, -3.064], [-4.358, 4.358, -1.532], [-4.358, 8.716, -1.532], [0.0, 0.0, -1.532], [0.0, 4.358, -1.532], [0.0, 8.716, -1.532], [-6.537, 4.358, 0.0], [2.179, 4.358, 0.0], [2.179, 8.716, 0.0], [-2.179, 4.358, 0.0], [-2.179, 8.716, 0.0], [-2.179, 10.896, 1.544], [-6.537, 6.537, 1.544], [2.179, 6.537, 1.544], [-2.179, 2.179, 1.544], [-2.179, 6.537, 1.544], [-4.358, 2.179, 3.088], [-4.358, 6.537, 3.088], [-4.358, 10.896, 3.088], [0.0, 2.179, 3.088], [0.0, 6.537, 3.088], [-4.358, 4.358, 4.62], [-4.358, 8.716, 4.62], [0.0, 0.0, 4.62], [0.0, 4.358, 4.62], [0.0, 8.716, 4.62], [-6.537, 4.358, 6.152], [2.179, 4.358, 6.152], [2.179, 8.716, 6.152], [-2.179, 4.358, 6.152], [-2.179, 8.716, 6.152], [-2.203, 10.898, 7.662], [-6.492, 6.531, 7.693], [2.178, 6.546, 7.683], [-2.181, 2.181, 7.679], [-2.246, 6.531, 7.699], [-4.379, 2.317, 9.174], [-4.364, 10.773, 9.222], [0.018, 2.041, 9.212], [-0.026, 6.646, 9.209], [-4.376, 6.48, 9.309], [-0.019, 4.342, 10.573], [-0.02, 8.99, 10.75], [-4.34, 8.636, 10.831], [-4.274, 12.795, 10.866], [-4.415, 4.344, 10.918], [2.094, 8.717, 12.35], [-2.144, 4.332, 12.359], [-2.219, 9.042, 12.366], [-6.491, 8.608, 12.399], [-0.06, 2.092, 12.54], [-0.036, 6.583, 12.577], [-6.462, 4.308, 12.651], [-2.888, 10.93, 14.908], [-2.047, 7.679, 14.947], [-5.764, 6.567, 15.012], [-4.31, 3.411, 15.008], [1.862, 5.636, 15.037], [1.204, 8.934, 15.358], [-1.366, 4.571, 15.411], [-0.109, 1.339, 15.453], [-4.44, 8.845, 16.934], [-6.59, 4.414, 17.256], [3.386, 7.66, 17.199], [-1.091, 9.877, 17.324], [-3.533, 5.653, 17.341], [0.984, 3.533, 17.294], [-0.064, 6.746, 17.43], [-2.292, 2.402, 17.488], [-1.2, 4.64, 19.591], [-5.621, 6.864, 19.432], [1.181, 8.802, 19.563], [-3.342, 10.81, 19.413], [-2.259, 7.754, 19.519], [2.128, 5.633, 19.534], [-4.494, 3.439, 19.56], [-0.023, 1.211, 19.535], [0.035, 6.673, 21.8], [-4.476, 8.845, 21.834], [-2.336, 2.38, 21.686], [-6.587, 4.534, 21.61], [-3.458, 5.681, 21.735], [1.005, 3.434, 21.732], [-1.112, 9.85, 21.723], [3.336, 7.78, 21.716], [-1.238, 4.477, 23.87], [-5.648, 6.615, 24.039], [1.151, 8.871, 23.952], [-3.18, 11.131, 23.855], [-2.208, 7.705, 23.906], [2.117, 5.55, 23.919], [-4.415, 3.481, 23.976], [-0.106, 1.31, 23.817]]}, "structure_relaxed_in_r2scan": {"lattice_angstrom": [[4.358, 8.716, 0.0], [-8.716, 4.358, 0.0], [3.219, 2.398, 42.443]], "species": ["Sn", "Sn", "Sn", "Sn", "Sn", "Sn", "Sn", "Sn", "Y", "Sn", "Sn", "Y", "Y", "Y", "Sb", "Sb", "Sb", "Sb", "Sb", "Al", "Al", "Al", "Al", "Al", "Sb", "Sb", "Sb", "Sb", "Sb", "Ga", "Ga", "Ga", "Ga", "Ga", "Sb", "Sb", "Sb", "Sb", "Sb", "Al", "Al", "Al", "Al", "Al", "Sb", "Sb", "Sb", "Sb", "Sb", "Ga", "Ga", "Ga", "Ga", "Ga", "Sb", "Sb", "Sb", "Sb", "Sb", "Al", "Al", "Al", "Al", "Al", "Sb", "Sb", "Sb", "Sb", "Sb", "Ga", "Ga", "Ga", "Ga", "Ga", "Sb", "Sb", "Sb", "Sb", "Sb", "Al", "Al", "Al", "Al", "Al", "Sb", "Sb", "Sb", "Sb", "Sb", "Ga", "Ga", "Ga", "Ga", "Ga", "Sb", "Sb", "Sb", "Sb", "Y", "Y", "Sb", "Y", "Sn", "Y", "Sn", "Sn", "Y", "Y", "Sn", "Sn", "Sn", "Sn", "Sn", "Sn", "Sn", "Sn", "Sn", "Y", "Y", "Y", "Y", "Sn", "Sn", "Sn", "Sn", "Sn", "Sn", "Sn", "Sn", "Sn", "Sn", "Sn", "Sn", "Y", "Y", "Y", "Y", "Sn", "Sn", "Sn", "Sn"], "cartesian_positions_angstrom": [[-4.154, 7.875, -16.219], [0.06, 4.965, -16.262], [-2.156, 11.62, -16.226], [-2.203, 1.466, -16.261], [-0.589, 8.565, -16.108], [-3.646, 4.508, -16.132], [-6.829, 6.51, -16.159], [2.426, 6.794, -16.061], [-8.681, 4.398, -14.427], [-4.183, 9.888, -14.057], [-0.073, 3.219, -13.896], [-4.373, 2.23, -13.93], [0.094, 6.739, -13.627], [-4.511, 6.363, -13.543], [-6.488, 8.729, -12.375], [2.078, 8.792, -12.391], [-2.066, 8.644, -12.376], [-6.452, 4.283, -12.333], [-2.314, 4.438, -12.374], [2.178, 6.616, -10.784], [-6.538, 6.487, -10.758], [-2.139, 10.845, -10.759], [-2.224, 2.21, -10.779], [-2.186, 6.542, -10.677], [-0.02, 2.184, -9.256], [-4.351, 10.894, -9.256], [0.023, 6.522, -9.194], [-4.382, 6.551, -9.176], [0.003, 10.893, -9.183], [-4.362, 4.355, -7.67], [-4.363, 8.744, -7.679], [0.0, 0.001, -7.708], [0.003, 4.336, -7.682], [0.006, 8.713, -7.673], [-6.537, 4.358, -6.152], [2.179, 4.358, -6.152], [2.179, 8.716, -6.152], [-2.179, 4.358, -6.152], [-2.179, 8.716, -6.152], [-2.179, 10.896, -4.608], [-6.537, 6.537, -4.608], [2.179, 6.537, -4.608], [-2.179, 2.179, -4.608], [-2.179, 6.537, -4.608], [-4.358, 2.179, -3.064], [-4.358, 6.537, -3.064], [-4.358, 10.896, -3.064], [0.0, 2.179, -3.064], [0.0, 6.537, -3.064], [-4.358, 4.358, -1.532], [-4.358, 8.716, -1.532], [0.0, 0.0, -1.532], [0.0, 4.358, -1.532], [0.0, 8.716, -1.532], [-6.537, 4.358, 0.0], [2.179, 4.358, 0.0], [2.179, 8.716, 0.0], [-2.179, 4.358, 0.0], [-2.179, 8.716, 0.0], [-2.179, 10.896, 1.544], [-6.537, 6.537, 1.544], [2.179, 6.537, 1.544], [-2.179, 2.179, 1.544], [-2.179, 6.537, 1.544], [-4.358, 2.179, 3.088], [-4.358, 6.537, 3.088], [-4.358, 10.896, 3.088], [0.0, 2.179, 3.088], [0.0, 6.537, 3.088], [-4.358, 4.358, 4.62], [-4.358, 8.716, 4.62], [0.0, 0.0, 4.62], [0.0, 4.358, 4.62], [0.0, 8.716, 4.62], [-6.537, 4.358, 6.152], [2.179, 4.358, 6.152], [2.179, 8.716, 6.152], [-2.179, 4.358, 6.152], [-2.179, 8.716, 6.152], [-2.203, 10.9, 7.68], [-6.493, 6.533, 7.709], [2.191, 6.548, 7.695], [-2.187, 2.184, 7.681], [-2.228, 6.528, 7.711], [-4.377, 2.316, 9.187], [-4.36, 10.788, 9.241], [0.003, 2.065, 9.191], [-0.012, 6.644, 9.214], [-4.362, 6.478, 9.314], [-0.042, 4.348, 10.561], [-0.02, 8.966, 10.745], [-4.331, 8.641, 10.85], [-4.29, 12.831, 10.871], [-4.416, 4.342, 10.942], [2.075, 8.758, 12.365], [-2.151, 4.358, 12.382], [-2.207, 9.091, 12.378], [-6.492, 8.605, 12.405], [-0.056, 2.108, 12.538], [-0.035, 6.578, 12.612], [-6.453, 4.343, 12.686], [-2.902, 10.969, 14.905], [-2.163, 7.611, 14.898], [-5.676, 6.577, 14.995], [-4.303, 3.37, 14.986], [1.958, 5.659, 15.018], [1.2, 8.907, 15.38], [-1.321, 4.492, 15.398], [-0.054, 1.29, 15.447], [-4.423, 8.874, 17.029], [-6.529, 4.42, 17.278], [3.352, 7.727, 17.318], [-1.186, 9.799, 17.252], [-3.489, 5.568, 17.339], [1.066, 3.508, 17.274], [-0.049, 6.692, 17.421], [-2.309, 2.363, 17.471], [-1.188, 4.537, 19.535], [-5.51, 6.882, 19.364], [0.959, 8.884, 19.583], [-3.281, 10.814, 19.434], [-2.27, 7.71, 19.522], [2.127, 5.665, 19.542], [-4.462, 3.429, 19.585], [-0.038, 1.214, 19.542], [0.035, 6.658, 21.836], [-4.478, 8.841, 21.865], [-2.318, 2.346, 21.725], [-6.587, 4.574, 21.582], [-3.43, 5.597, 21.716], [1.059, 3.474, 21.706], [-1.149, 9.875, 21.844], [3.255, 7.792, 21.678], [-1.268, 4.47, 23.899], [-5.54, 6.565, 24.101], [1.211, 8.898, 24.135], [-3.241, 11.232, 23.894], [-2.216, 7.687, 23.888], [2.11, 5.581, 23.919], [-4.45, 3.419, 23.969], [-0.071, 1.374, 23.848]]}}], "notes_on_the_results": {"notes": ["in cell 1 the two interfaces together are rich in the semiconductor's anions, as the search could choose among a face's endings and add atoms; a real contact with fewer to draw on could have another barrier", "the search could add or remove atoms at the chemical potentials given, as if from a reservoir, and the interface energy includes what that gained; had the two crystals been their only source, with pure elements left over or the alloy's proportions shifted, the same cells would give 0.64 J/m², or less if those elements reacted in turn", "along (001) this ordered alloy is a stack of pure planes, and the search tried only three of each face's four endings, so which parent compound's layer meets the contact, and a surplus of up to a plane, may come from that limit or from only a slight preference"]}, "run_times": ["structure search with the learned potential PET-MAD (141 atoms): 784 s on 16 vCPUs (AMD EPYC).", "r²SCAN relaxation in our DFT code (141 atoms): 323 s on 16 vCPUs (Intel Xeon).", "r²SCAN single point in our DFT code (141 atoms): 358 s on 60 vCPUs (AMD EPYC)."]}